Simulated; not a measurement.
{"series": "Ru(CO)5* → Ru(CO)4* + CO*, on the clean faces of conductors", "what_changes": "the face", "about": "These values are gathered from the members' own records, and the series may have further members that aren't given here. A pair of members is compared in the methods that have both. The methods disagree on it if two put it in opposite orders, each by more than any stated margin, and it's otherwise too close to tell if one is within that margin. Signs are counted likewise. A percentage is null where the mean size is within the margin. Agreement between methods doesn't show that they're right.", "quantities": [{"quantity": "the reaction's energy, in eV", "methods_and_checks": ["Plane-wave PAW DFT. rev-vdW-DF2 made the structures and vibrations, from starts that learned potentials proposed, and r²SCAN+rVV10, optB88-vdW and RPBE are single points on those structures. optB88-vdW is close kin to rev-vdW-DF2, so their agreement shows little, and RPBE has no dispersion, so it binds large fragments too weakly. A star marks what is adsorbed. Each fragment is alone in its cell on a clean face, where a film that grows is crowded and rough. Energies are electronic, with no zero-point energy unless they say so. Against 9 binding energies of H, O and small molecules on Ru, Rh and Ir, derived from measurements, the mean absolute error was 0.33 eV (29% of the mean size) in rev-vdW-DF2, 0.49 (43%) in r²SCAN+rVV10, 0.33 (29%) in optB88-vdW and 0.29 (25%) in RPBE. In rev-vdW-DF2, all of them were too strong. RPBE's error is mostly that of NH₃ and two alkanes, which it binds too weakly or not at all. In rev-vdW-DF2, 7 differences between them of over 0.2 eV (0.61 on average) were 25% off, and 100% had the right sign. So rev-vdW-DF2 missed our pass mark (0.2 eV and 25%, with differences under 50% off and 85% right in sign). Trends between faces are barely tested. No measured case had a halogen, a precursor or a large ligand, or was on Mo or a compound. In all 26 whole reactions that were checked against tabulated enthalpies (of metal halides, carbonyls and RuO₄), all four methods put the way from the gaseous precursor to the film too far uphill, by a mean 1.6 to 1.9 eV a molecule (47% to 57% of the mean size). Their spread doesn't show this error, and how it's shared among the steps is unknown."], "members": [{"member": "CsCl-type RuSi(110)", "note": "Ru(CO)5* is taken as it lands from the gas, with no full bond from its Ru to the slab. A form with one may be much lower, and may be the one in which it lands on another face.", "rev-vdW-DF2": -1.64, "r²SCAN+rVV10": -1.78, "optB88-vdW": -1.57, "RPBE": -1.65}, {"member": "Ru(0001)", "note": "Ru(CO)5* has a ligand that touches its Ru only by another atom than the usual C, which is 2.73 Å away. Ru(CO)5* has a ligand that touches its Ru only by another atom than the usual C, which is 2.76 Å away. Ru(CO)4* has a ligand that touches its Ru only by another atom than the usual C, which is 2.64 Å away.", "rev-vdW-DF2": -0.22, "r²SCAN+rVV10": -0.18, "optB88-vdW": -0.19, "RPBE": -0.45}, {"member": "RuAl(100)", "rev-vdW-DF2": -0.32, "r²SCAN+rVV10": -0.12, "optB88-vdW": -0.45, "RPBE": -1.0}, {"member": "RuAl(110)", "note": "Ru(CO)5* has a pose 0.69 eV lower in rev-vdW-DF2 that counts as broken, though its Ru–O distance is only 2.41 Å, so its energy depends on where a bond is taken to end. Ru(CO)4* has a ligand that touches its Ru only by another atom than the usual C, which is 2.55 Å away. Ru(CO)4* has a ligand that touches its Ru only by another atom than the usual C, which is 2.88 Å away. Ru(CO)4* is 0.19 eV higher in rev-vdW-DF2 in the lowest pose found with no bond past the usual limit.", "rev-vdW-DF2": -1.87, "r²SCAN+rVV10": -2.16, "optB88-vdW": -1.79, "RPBE": -1.7}], "agreement": {"margin": 0.05, "all methods but RPBE": {"on_each_member's_sign": {"agree": 4, "disagree": 0}, "on_each_pair's_order": {"agree": 5, "disagree": 1}}, "all methods": {"on_each_member's_sign": {"agree": 4, "disagree": 0}, "on_each_pair's_order": {"agree": 4, "disagree": 1, "too_close_to_tell": 1}}, "r²SCAN+rVV10 against rev-vdW-DF2": {"on_each_member's_sign": {"agree": 4, "disagree": 0}, "on_each_pair's_order": {"agree": 5, "disagree": 1}, "mean_difference": -0.0475, "mean_absolute_difference_as_percent_of_the_mean_size": 16.5, "mean_absolute_difference_in_changes_between_members_as_percent_of_their_mean_size": 26.3}, "optB88-vdW against rev-vdW-DF2": {"on_each_member's_sign": {"agree": 4, "disagree": 0}, "on_each_pair's_order": {"agree": 6, "disagree": 0}, "mean_difference": 0.0125, "mean_absolute_difference_as_percent_of_the_mean_size": 7.7, "mean_absolute_difference_in_changes_between_members_as_percent_of_their_mean_size": 10.7}, "RPBE against rev-vdW-DF2": {"on_each_member's_sign": {"agree": 4, "disagree": 0}, "on_each_pair's_order": {"agree": 5, "disagree": 0, "too_close_to_tell": 1}, "mean_difference": -0.187, "mean_absolute_difference_as_percent_of_the_mean_size": 26.9, "mean_absolute_difference_in_changes_between_members_as_percent_of_their_mean_size": 44.2}}}, {"quantity": "the barrier, as the rise from the reactants to the highest of them, the top and the products, in eV", "methods_and_checks": ["Plane-wave PAW DFT. rev-vdW-DF2 made the structures and vibrations, from starts that learned potentials proposed, and r²SCAN+rVV10, optB88-vdW and RPBE are single points on those structures. optB88-vdW is close kin to rev-vdW-DF2, so their agreement shows little, and RPBE has no dispersion, so it binds large fragments too weakly. A star marks what is adsorbed. Each fragment is alone in its cell on a clean face, where a film that grows is crowded and rough. Energies are electronic, with no zero-point energy unless they say so. Against 15 barriers of small molecules on Ru, Rh, Ir and NiAl, derived from measurements (three are those of functionals that match molecular beams, one of them RPBE), the mean absolute error was 0.41 eV (46% of the mean size) in rev-vdW-DF2, 0.50 (55%) in r²SCAN+rVV10, 0.35 (39%) in optB88-vdW and 0.16 (18%) in RPBE. On average rev-vdW-DF2 put the 7 from the gas 0.56 eV (77%) too low, the 5 splittings on the surface 0.29 eV (31%) too low and the 3 recombinations 0.28 eV (22%) too high. In rev-vdW-DF2, 29 differences between them of over 0.2 eV (0.87 on average) were 58% off, and 86% had the right sign. So rev-vdW-DF2 missed our pass mark (0.2 eV and 25%, with differences under 50% off and 85% right in sign). RPBE met it. Trends between faces are barely tested. No measured case had a halogen, a precursor or a large ligand, or was on Mo or a silicide. In all 26 whole reactions that were checked against tabulated enthalpies (of metal halides, carbonyls and RuO₄), all four methods put the way from the gaseous precursor to the film too far uphill, by a mean 1.6 to 1.9 eV a molecule (47% to 57% of the mean size). Their spread doesn't show this error, and how it's shared among the steps is unknown."]}]}